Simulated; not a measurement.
{"formula": "SrPt2Al3", "space_group": "C2/m", "property": "orbital make-up of the electronic states", "method": {"name": "r²SCAN, with Löwdin's projections of the states", "program": "our DFT code", "known_error": "In our tests on 61 crystals, our DFT code and VASP agreed within 0.05 eV on a centre and 1 point on a share nine times in ten, but another choice of orbitals often changes a share by 10 to 60% of itself, and typically moves a centre by 0.1 eV, or by 0.3 for an early metal's d and 0.7 for a metal's p."}, "notes": ["Our DFT code projects the states on free atoms' orbitals, made orthogonal by Löwdin's method, and our own script averages over energy, so counts and shares are approximate.", "A shell's centre is the mean energy of the middle 80% of its filled states, over all its element's atoms, and its marks are the means around their 10% and 90% points. Its count includes its share of the bonds, so a formally empty shell has one too.", "Energies are from the Fermi level, and states are counted down to −12 eV, or −17 for Al 3p. A shell may have gaps between its marks, so its centre is a mean and needn't be a level. Weight in a distant band can pull a mark far out, and the centre too.", "Densities of states are of both spins, and are converged to about 5%, except beside narrow peaks and in dips. Those at the Fermi level are averaged over about 0.1 eV, so beside a steep edge they take in its tail.", "The rest of the states lies in shells that aren't named, such as most elements' outer s, or in no orbital, as between the atoms. Most metals' empty p shells aren't projected on, so their neighbours' counts and shares take in part of that weight.", "The empty d shell of Sr is projected on for the shares, and not for the counts.", "The d shell of Sr is wide enough to take in part of the neighbours' states, so its weight at the Fermi level can be too high.", "These states are calculated without spin–orbit coupling, which would split Pt 5d."], "structure": {"cell": {"a": 16.612, "b": 4.235, "c": 10.231, "beta": 107.34}, "sites": [["Sr", "2a", 0, 0, 0], ["Sr", "4i", 0.1591, 0, 0.7095], ["Pt", "4i", 0.1949, 0, 0.1308], ["Pt", "4i", 0.3611, 0, 0.5503], ["Pt", "4i", 0.4748, 0, 0.2277], ["Al", "2d", 0, 0.5, 0.5], ["Al", "4i", 0.0445, 0, 0.3587], ["Al", "4i", 0.215, 0, 0.3965], ["Al", "4i", 0.3242, 0, 0.0305], ["Al", "4i", 0.3689, 0, 0.792]], "relaxed_in": "r²SCAN", "starting_structure": "a calculated one from the Alexandria database"}, "values": {"filled_shells": {"Pt 5d": {"electrons_per_atom": 9.1, "centre_eV": -3.86, "lower_mark_eV": -5.6, "upper_mark_eV": -2.4}, "Al 3p": {"electrons_per_atom": 2.3, "centre_eV": -3.49, "lower_mark_eV": -7.4, "upper_mark_eV": -0.5}}, "states_at_the_fermi_level_per_eV_per_atom": 0.32, "mean_states_per_eV_per_atom_in_ranges_from_the_fermi_level": {"−1.5 to 0 eV": 0.41, "−0.3 to 0 eV": 0.38, "0 to 0.3 eV": 0.39, "0 to 1.5 eV": 0.36}, "shares_at_the_fermi_level_percent": {"Al 3p": 49, "Pt 5d": 18, "Sr 4d": 15, "the rest": 18}, "states_at_the_fermi_level_per_eV_per_atom_of_its_element": {"Sr 4d": 0.3, "Pt 5d": 0.18, "Al 3p": 0.32}}, "ground_state": {"method": "r²SCAN", "program": "our DFT code", "energy_above_hull_meV_per_atom": 43, "magnetic_order": "none"}, "notes_on_the_results": {"notes": ["Within 1.5 eV of the Fermi level the density of states, per eV and atom and averaged over about 0.1 eV, is highest (0.50) at −0.85 eV. Within 1.5 eV of the Fermi level it is lowest (0.28) at the upper end of that range."]}, "run_times": {"this_property": ["Our DFT code, r²SCAN single point with density of states, 2 runs (18 atoms, 324 k-points, 1,792-point k-mesh for the density of states): 1.7 to 1.9 min each on 16 vCPUs (AMD EPYC).", "Of these, the runs added for the analysis of the shells (methods run: r²SCAN) used 30 vCPU-minutes.", "Of these, the runs added for the analysis of the Fermi level (methods run: r²SCAN) used 27 vCPU-minutes.", "A calculation may also rest on runs that weren't added for it."]}}